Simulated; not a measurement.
{"formula": "C4H3BrN2", "space_group": "P2_1/c", "property": "effective masses", "method": {"name": "r²SCAN+rVV10 without spin–orbit coupling or phonons, as the bare bands' conductivity masses, averaged over each edge's carriers at 300 K", "program": "The DFT code and BoltzTraP2 26.3.1", "known_error": "We have no test on crystals of molecules or on bands as narrow as its electrons', whose masses depend strongly on the functional, and whose real carriers often hop as small polarons."}, "notes": ["A carrier's mass is the harmonic mean over directions.", "The distance to the next band is the least at one k-point, among the states within 0.1 eV of the edge.", "Coordinates of k are in the reciprocal axes of the conventional cell.", "The remaining notes are on the crystal's structure and ground state.", "In a crystal of molecules, the gap in r²SCAN+rVV10 was typically 35 to 45% narrower than by G₀W₀ in our tests."], "caution": "Some of these results are doubtful; see the notes after them.", "values": {"electron_mass_mₑ": 4.4, "electron_masses_by_direction_mₑ": {"at 15° from the normal to the bc plane": 2.3, "at 15° from c": 4.7, "along b": 38}, "electron_density_of_states_mass_mₑ": 6.1, "effective_density_of_conduction_states_at_300_K_per_cm3": 3.8e+20, "conduction_bottom_at": "Γ", "distance_to_the_next_conduction_band_eV": 0.0, "hole_mass_mₑ": 2.0, "hole_masses_by_direction_mₑ": {"at 5° from a": 1.0, "along b": 2.3, "at 5° from the normal to the ab plane": 12}, "hole_density_of_states_mass_mₑ": 3.7, "effective_density_of_valence_states_at_300_K_per_cm3": 1.8e+20, "valence_top_at": "near k = (0.52, 0, −0.25)", "distance_to_the_next_valence_band_eV": 0.0}, "structure": {"cell": {"a": 6.094, "b": 12.438, "c": 6.959, "beta": 115.28}, "sites": [["C", "4e", 0.0069, 0.1854, 0.3577], ["C", "4e", 0.0147, 0.1322, 0.8723], ["C", "4e", 0.2326, 0.6876, 0.1697], ["C", "4e", 0.3381, 0.7131, 0.6725], ["H", "4e", 0.1002, 0.1102, 0.3627], ["H", "4e", 0.1169, 0.0584, 0.8901], ["H", "4e", 0.5232, 0.7071, 0.6885], ["N", "4e", 0.1311, 0.2238, 0.8784], ["N", "4e", 0.213, 0.6223, 0.6513], ["Br", "4e", 0.4175, 0.5611, 0.2097]], "relaxed_in": "r²SCAN+rVV10", "starting_structure": "a measured one from the Crystallography Open Database"}, "ground_state": {"method": "r²SCAN+rVV10", "program": "dft", "energy_above_hull_meV_per_atom": 359, "magnetic_order": "none"}, "notes_on_the_results": {"notes": ["HSE06 puts the valence top at Γ, so the holes' masses may differ from these.", "The remaining notes are on the crystal's structure and ground state.", "Its volume ends 5% smaller than in the measured structure from which it began. The calculation leaves out thermal and zero-point expansion."]}, "run_times": {"this_property": ["r²SCAN+rVV10 single point with band energies, 7 runs (40 atoms, 20 k-points): from 7 s (bands at 28 k-points) to 43 s (bands at 320 k-points) on 16 vCPUs (AMD EPYC), summing to 2.5 min.", "BoltzTraP2, band interpolation and Boltzmann transport (40 atoms, 9 bands, 564 irreducible k-points): 25 s on 4 vCPUs (AMD EPYC).", "Together these used 41 vCPU-minutes."]}}